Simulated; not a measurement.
{"formula": "BaNiZn2", "space_group": "Cmcm", "property": "electric field gradients and quadrupole couplings", "method": {"name": "r²SCAN", "program": "our DFT code", "known_error": "In our tests on 74 crystals, 83 quadrupole couplings of various elements lay typically 10% from the measured ones, and within 25% four times in five, though small ones can be far off."}, "notes": ["The gradients are for atoms at rest. Vzz is the tensor's principal value of largest size. A coupling is the size of eQVzz/h, for the isotope's tabulated quadrupole moment Q (Stone, IAEA, INDC(NDS)-0833, 2021).", "The gradient at Ni is less sure than the known error says. In our repeats of gradients over 0.3 × 10²¹ V/m² that passed our other checks, our DFT code's and VASP's sizes differed by over a quarter at 17 of 48 sites of Ni and 12 of 44 of Ir, against 4% of all others."], "caution": "Some of these results are doubtful; see the notes after them.", "structure": {"cell": {"a": 4.086, "b": 11.47, "c": 7.347}, "sites": [["Ba", "4c", 0, 0.041, 0.25], ["Ni", "4c", 0, 0.778, 0.25], ["Zn", "8f", 0, 0.3059, 0.0655]], "relaxed_in": "r²SCAN", "starting_structure": "a calculated one from the Alexandria database"}, "values": {"sites": {"Ba": {"Vzz_1e21_V_per_m2": -9.66, "asymmetry": 0.91, "isotope": "137Ba", "quadrupole_coupling_size_MHz": 55.1, "highest_NQR_line_MHz": 31.1}, "Ni": {"Vzz_1e21_V_per_m2": 3.92, "asymmetry": 0.2, "isotope": "61Ni", "quadrupole_coupling_size_MHz": 15.3, "highest_NQR_line_MHz": 7.72}, "Zn": {"Vzz_1e21_V_per_m2": 6.43, "asymmetry": 0.17, "Vzz_axis": "at 75° to its shortest bond (to Ni)", "isotope": "67Zn", "quadrupole_coupling_size_MHz": 19.0, "highest_NQR_line_MHz": 5.65}}}, "ground_state": {"method": "r²SCAN", "program": "our DFT code", "energy_above_hull_meV_per_atom": 9, "magnetic_order": "none"}, "notes_on_the_results": {"notes": ["At Ba and Ni, a coarser mesh of k-points may change the gradient by up to a quarter, or by 0.04 × 10²¹ V/m² where it is small.", "Where the asymmetry is near 1, Vzz's sign and axis say little."]}, "run_times": {"this_property": ["Our DFT code, r²SCAN single point with electric field gradients, 2 runs (8 atoms): 21 s (2,240 k-points) and 23 s (1,080 k-points) on 16 vCPUs (AMD EPYC)."]}}